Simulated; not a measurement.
{"formula": "Zn2WO4", "space_group": "C2/c", "property": "point defect", "of": {"defect": "interstitial W"}, "method": {"name": "DD-RSH-CAM supercell at one k-point, with the atoms held where r²SCAN left them after a search in PBEsol, and corrected for its size", "program": "VASP 6.6.1, with our DFT code for the band gap and the permittivities, and pydefect 0.10.1 for the correction"}, "notes": ["Charges from +4 to +2 were calculated, in a supercell of 70 atoms whose images lie 10.2 Å apart. There, at one mean-value k-point, away from Γ, VASP relaxed nine defect structures with PBEsol, and then, with r²SCAN, the best at each charge that the defect held. A relaxation stops, often at its first step in the second functional, once it is predicted to gain under 4 meV more in the first or 8 meV in the second, and that gain is counted. One that runs out of steps may have up to 50 meV left. The size correction (after Kumagai and Oba) uses a static permittivity of 13 to 31 by axis.", "Where W has a partly filled d or f shell, its levels are less sure, since its structures and spins come from semilocal functionals, and a hybrid too can misplace such a shell.", "Each charge's spin was chosen at a k-point that splits degenerate levels, and in PBEsol unless another came close there, so a higher one may be the true one. Only its likeliest places were calculated, so a lower one may have been missed. Only the nearest neighbours are listed, so longer bonds may be left out.", "The remaining notes are on the crystal's structure and ground state.", "The gap in r²SCAN is typically 20 to 30% too narrow, by our tests."], "caution": "Some of these results are doubtful; see the notes after them.", "structure": {"cell": {"a": 7.924, "b": 10.906, "c": 4.787, "beta": 115.23}, "sites": [["Zn", "8f", 0.1433, 0.1192, 0.4662], ["W", "4e", 0, 0.6029, 0.25], ["O", "8f", 0.1522, 0.4502, 0.1577], ["O", "8f", 0.1512, 0.2948, 0.676]], "relaxed_in": "r²SCAN", "starting_structure": "a calculated one from the Open Quantum Materials Database"}, "values": {"host_band_gap_eV": 2.12, "stable_charges": null, "transition_levels": [{"charges": "+3/+2", "above_valence_band_eV": 0.34, "below_conduction_band_eV": 1.78}, {"charges": "+2/+1", "above_valence_band_eV": null, "below_conduction_band_eV": null}, {"charges": "+1/0", "above_valence_band_eV": null, "below_conduction_band_eV": null}]}, "ground_state": {"method": "r²SCAN", "program": "our DFT code", "energy_above_hull_meV_per_atom": 92, "magnetic_order": "none"}, "notes_on_the_results": {"notes": ["VASP then ran DD-RSH-CAM on three of the defect's structures and on the perfect cell, with the atoms held. Those are the states that were stable in r²SCAN or might become so, with any other spin that lay lowest in PBEsol but that neither of the two could hold, and the hybrid hasn't tested any other charge. The valence-band top is the perfect cell's highest level, moved by r²SCAN's step from its k-point to the true top, and the gap of 2.1 eV is DD-RSH-CAM's by our DFT code. These values leave out spin–orbit coupling, which narrows the ground state's gap by 0.05 eV. DD-RSH-CAM's share of exact exchange falls from 100% at short range to 16% at long range, which is the inverse of the crystal's electronic permittivity, and is half way between at 0.4 Å. Where a band edge is made of d levels whose shell isn't full, DD-RSH-CAM's gap can be far too wide: by 1 to 3 eV in the monoxides from MnO to NiO (Liu et al., 2020, J. Phys.: Condens. Matter 32, 015502). In our tests it is 0.7 eV too wide in TiO₂, whose shell is empty, and in LiCoO₂, whose cobalt has no moment, it is 6.5 eV where HSE06 gives 4.2.", "As the Fermi level rises through the gap, the defect's charge seems to go from +3 to +2, then +1, then 0. (+3/+2) lies 0.34 eV above the valence-band top and 1.78 eV below the conduction-band bottom. (+2/+1) isn't settled: at a charge of +1, its electron might trap itself in so polar a crystal, and no distortion that would trap it was calculated. (+1/0) isn't settled: at a charge of +1, its electron might trap itself in so polar a crystal, and no distortion that would trap it was calculated. It isn't known whether the defect can turn negative.", "Counting from the valence-band top, the study from r²SCAN's energies, in HSE06's gap of 1.9 eV, has (+3/+2) at 0.31 eV; (+2/+1) not settled; (+1/0) not settled. That puts (+3/+2) 1.56 eV below HSE06's conduction-band bottom. Not all of that study's levels are settled.", "At a charge of +3, with one unpaired electron and 64% of the atoms' spin on one W, it has 6 O at 1.98 to 2.38 Å, and 2 Zn atoms have moved 1.1 to 1.2 Å away from it. At a charge of +2, it has 6 O at 2.10 to 2.29 Å, and 3 Zn atoms have moved 0.9 to 1.1 Å away from it.", "At a charge of +3, DD-RSH-CAM leaves a force of 1.2 eV/Å, net of any in the perfect cell, on an atom, so that state might gain up to some tenths of an eV by relaxing."], "on_the_method": {"known_error": "This sort of defect wasn't checked systematically, but donors' levels deeper than 0.1 eV were 0.4 eV from measured ones on average, and anion vacancies' 0.2 eV."}}, "run_times": {"this_property": ["Our DFT code, r²SCAN DFPT permittivity and Born charges with their ground state (14 atoms, 144 k-points, further k-points of its own for the field's response): 99 s on 16 vCPUs (AMD EPYC).", "Our DFT code, RPA@r²SCAN dielectric matrix at one q-point with its ground state (14 atoms, 4 k-points, 781 empty bands, 150 eV screening cutoff): 15 s on 16 vCPUs (Intel Xeon).", "Our DFT code, DD-RSH-CAM single point (14 atoms, 90 k-points): 2.1 min on 16 vCPUs (AMD EPYC).", "Our DFT code, DD-RSH-CAM's screened stand-in single point with band energies (14 atoms, 90 k-points, bands at 4 k-points): 2.4 min on 16 vCPUs (AMD EPYC).", "Our DFT code, r²SCAN single point (14 atoms, 60 k-points): 7 s on 4 vCPUs (AMD EPYC).", "Our DFT code, HSE06 single point with band energies (14 atoms, 90 k-points, bands at 4 k-points): 2.4 min on 16 vCPUs (AMD EPYC).", "Our DFT code, r²SCAN single point with band energies (14 atoms, 96 k-points, bands at 4 k-points): 11 s on 4 vCPUs (AMD EPYC).", "Our DFT code, r²SCAN DFPT Γ-point phonons, permittivity and Born charges with their ground state (14 atoms, 144 k-points, further k-points of its own for the field's response): 2.7 min on 16 vCPUs (AMD EPYC).", "pydefect, finite-size charge corrections, 16 runs: 2 to 3 s each on 4 vCPUs (AMD EPYC), summing to 36 s.", "Its runs, timed or not, include those on the perfect crystal, and the semilocal search for the defect's structures."]}}